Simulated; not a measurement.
{"formula": "Ba3Bi5", "space_group": "Fdd2", "property": "band gap", "method": {"name": "HSE06, without phonons or spin–orbit coupling, but for the values that name the coupling", "program": "dft", "known_error": "In our tests HSE06 closed several narrow gaps, of up to 0.3 eV, and an optical one of 0.75 eV. A zero can also be false where the real crystal has a lower symmetry."}, "structure": {"cell": {"a": 7.11, "b": 21.784, "c": 15.981}, "sites": [["Ba", "8a", 0, 0, 0], ["Ba", "16b", 0.0331, 0.1673, 0.5124], ["Bi", "8a", 0, 0, 0.4416], ["Bi", "16b", 0.0274, 0.1598, 0.0887], ["Bi", "16b", 0.0893, 0.1948, 0.9025]], "relaxed_in": "r²SCAN+rVV10", "starting_structure": "a calculated one from the Alexandria database"}, "values": {"band_gap_eV": 0.0, "band_gap_with_spin_orbit_eV": 0.0}, "ground_state": {"method": "r²SCAN+rVV10", "program": "dft", "energy_above_hull_meV_per_atom": 2, "band_gap_eV": 0.0, "band_gap_with_spin_orbit_eV": 0.0, "magnetic_order": "none"}, "notes_on_the_results": {"notes": ["When HSE06 is made self-consistent with spin–orbit coupling, there is still no gap."]}, "run_times": {"this_property": ["HSE06 single point with band energies (16 atoms, 24 k-points, bands at 7 k-points): 57 s on 32 vCPUs (AMD EPYC).", "r²SCAN+SOC single point with band energies (16 atoms, 75 k-points, with a search for the band edges over many further k-points): 80 s on 16 vCPUs (AMD EPYC).", "HSE06+SOC single point with band energies (16 atoms, 24 k-points, bands at 3 k-points): 27 min on 8 vCPUs (AMD EPYC).", "r²SCAN single point (16 atoms, 24 k-points): 19 s on 4 vCPUs (AMD EPYC).", "r²SCAN single point (16 atoms, 192 k-points): 24 s on 16 vCPUs (AMD EPYC).", "r²SCAN single point with band energies (16 atoms, 81 k-points, bands at 95 k-points): 49 s on 16 vCPUs (AMD EPYC).", "Together these used 4.8 vCPU-hours."]}}